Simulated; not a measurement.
{"formula": "BaPb2IF5", "space_group": "P4/nmm", "property": "large polarons", "method": {"name": "r²SCAN, by Fröhlich's model and Feynman's solution of it, from the band masses, the Born charges and the vibrations at Γ", "program": "dft", "known_error": "In our tests on six simple semiconductors and halides, the electrons' coupling lay within 20% of the value that follows from measurements in five (listed by Devreese, arXiv:cond-mat/0004497) and was half of it in CuCl (whose measured phonon we took from memory), and holes, edges of d or f bands and compounds of Pb, Bi or Po weren't tested."}, "notes": ["Spin–orbit coupling is left out. Where an edge is made of the levels of Pb or I, other than s levels, it can change that carrier's mass severalfold, and the other values change with the mass.", "Masses are in electron masses, at the polar phonons' energy from each band edge, and α is the Fröhlich coupling. The model leaves out short-range forces, which can trap a carrier whatever its α.", "The remaining notes are on the crystal's structure and ground state.", "Without spin–orbit coupling, the gap in r²SCAN of a halide of Tl or Pb is typically about 10% too narrow.", "With spin–orbit coupling a gap in r²SCAN is usually too narrow, so it needn't be nearer the real one than the gap without."], "caution": "Some of these results are doubtful; see the notes after them.", "structure": {"origin_choice": 2, "cell": {"a": 6.05, "c": 10.006}, "sites": [["Ba", "2a", 0.75, 0.25, 0], ["Pb", "2c", 0.25, 0.25, 0.2629], ["Pb", "2c", 0.25, 0.25, 0.6961], ["I", "2b", 0.75, 0.25, 0.5], ["F", "2c", 0.25, 0.25, 0.0344], ["F", "8j", 0.0141, 0.0141, 0.8222]], "relaxed_in": "r²SCAN", "starting_structure": "a calculated one from the Materials Project"}, "values": {"electron_frohlich_coupling": 3.26, "electron_polaron_binding_meV": 100, "electron_polaron_mass_m_e": 0.91, "hole_frohlich_coupling": 6.0, "hole_polaron_binding_meV": null, "hole_polaron_mass_m_e": null, "mean_longitudinal_polar_phonon_meV": 29}, "ground_state": {"method": "r²SCAN", "program": "dft", "energy_above_hull_meV_per_atom": 0, "magnetic_order": "none"}, "notes_on_the_results": {"notes": ["ε∞ is 3.83 and ε₀ is 22.5, and 1/ε∞ − 1/ε₀, as a mean over directions, is 0.216. The longitudinal polar modes that screen most lie between 9 and 45 meV. One mean stands for them only roughly.", "Electrons, at Γ: the conductivity mass is 0.45, and α uses ⟨√m⟩² = 0.45. Summed over the polar modes, α is 3.26, and with a mean phonon of 29 meV the length √(ħ/2mω) is 16.9 Å. The polaron is bound by 100 meV, and its mass is 0.91.", "Holes, at M: the conductivity mass is 1.1, and α uses ⟨√m⟩² = 1.5, over 2 bands. Summed over the polar modes, α is 6.00, and with a mean phonon of 29 meV the length √(ħ/2mω) is 9.2 Å. The polaron is bound by 197 meV, and its mass is 99. With the band's anisotropy, the coupling is taken to add to the polaron's mass as α = 9.62 would in a round band. The bands' mixing, which is left out, would make the polaron heavier. By direction and band, the masses run from about 0.32 to 13 or more, so one mass stands for them only roughly. The polaron's binding and mass count as no value, since so strongly coupled a carrier may well trap itself and hop, which a large polaron's model doesn't describe."]}, "run_times": {"this_property": ["r²SCAN DFPT Γ-point phonons, permittivity and Born charges with their ground state (18 atoms, 36 k-points, further k-points of its own for the field's response): 53 s on 16 vCPUs (AMD EPYC).", "r²SCAN single point with band energies, 2 runs (18 atoms, 36 k-points, bands at 49 k-points): 8 to 10 s each on 16 vCPUs (AMD EPYC).", "Together these used 19 vCPU-minutes."]}}